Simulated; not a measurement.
{"formula": "CoNiB", "space_group": "Fdd2", "property": "Bader charges", "method": {"name": "r²SCAN, with Bader's analysis of the density", "program": "our DFT code", "known_error": "In our tests on over 100 crystals, our DFT code's and VASP's mean charges of an element differed by 0.01 e in the median, and by about 0.3 e at most, in perchlorates, where our DFT code's match a calculation with all the electrons."}, "notes": ["A Bader charge is not an oxidation state: in a salt it's usually smaller, and in an alloy it also counts how the atoms share the space.", "Our own script averages the atoms' charges, and gives any maximum of the density on a bond between two like atoms of a non-metal or metalloid to those atoms.", "Electrons between the atoms, as in an electride, count as an atom's unless the density has a maximum there.", "The remaining notes are on the crystal's structure and ground state.", "r²SCAN puts the magnetic metals Cr, Fe and Co too low in energy beside many of their compounds, so one that has been made can seem unstable, most of all where that element is among its competing phases."], "caution": "The crystal's structure or ground state is in some doubt; see the notes after the results.", "structure": {"cell": {"a": 7.856, "b": 9.261, "c": 6.068}, "sites": [["Co", "16b", 0.0235, 0.1296, 0], ["Ni", "16b", 0.0733, 0.119, 0.5759], ["B", "16b", 0.0502, 0.2281, 0.2786]], "relaxed_in": "r²SCAN", "starting_structure": "a calculated one from the Alexandria database"}, "values": {"mean_charges_e": {"Co": 0.1, "Ni": 0.14, "B": -0.24}, "mean_basin_volumes_Å3": {"Co": 9.8, "Ni": 10.6, "B": 7.2}}, "ground_state": {"method": "r²SCAN", "program": "our DFT code", "energy_above_hull_meV_per_atom": 119, "magnetic_order": "ferromagnetic"}, "notes_on_the_results": {"notes": ["The remaining notes are on the crystal's structure and ground state.", "Another structure of this formula, one from Alexandria in space group Fmmm, lies 99 meV per atom below the crystal.", "DFT often gives a metal weak moments that the real one lacks, so this one's may not be real."]}, "run_times": {"this_property": ["Our DFT code, r²SCAN single point with Bader charges (12 atoms, 768 k-points, spin-polarised): 85 s on 16 vCPUs (Intel Xeon)."]}}